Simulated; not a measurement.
{"formula": "ZnS", "space_group": "R3m", "property": "refractive index and optical absorption", "method": {"name": "r²SCAN by independent particles, moved to HSE06's gap, without excitons, local fields, phonons or spin–orbit coupling", "program": "dft", "known_error": "In our tests on 54 crystals with direct gaps over 1.2 eV, it missed the refractive index measured below the gap by 3% on average, while Abbe numbers were about a quarter too high, and absorption near the edge was often only half the measured."}, "notes": ["The onsets share the error of HSE06's gap. In our tests on 150 semiconductors to which it gave 1 to 4 eV, HSE06 missed the measured gap by 0.3 eV on average, and was up to about 1 eV too narrow in ionic ones.", "The remaining notes are on the crystal's structure and ground state.", "The gap in r²SCAN is typically 20 to 30% too narrow, by our tests."], "values": {"refractive_index_at_long_wavelengths": 2.28, "electronic_permittivity": 5.21, "refractive_index_at_589_nm": 2.37, "birefringence_at_long_wavelengths": 0.004, "birefringence_at_589_nm": 0.005, "abbe_number": 20, "onset_of_direct_absorption_at_1_per_μm_eV": 3.41, "onset_above_band_gap_eV": 0.03, "onset_of_direct_absorption_at_10_per_μm_eV": 4.6, "direct_absorption_at_589_nm_per_μm": 0, "efficiency_of_an_ideal_solar_cell_0.5_μm_thick_by_direct_absorption_percent": 1.6}, "measured": ["Measured on ZnS (phase not stated): electronic permittivity 5.17.", "Measured on ZnS (phase not stated): electronic permittivity 5.07 (square of refractive index, labelled sodium D line).", "Measured on ZnS (phase not stated): electronic permittivity 5.1.", "Measured on ZnS (F-43m): refractive index 2.37 (at 589 nm).", "Measured on ZnS (phase not stated): refractive index 2.3 (visible spectrum).", "Measured on ZnS (wurtzite, P63mc): size of the birefringence 0.004 (single crystal, at 1400 nm).", "Measured on ZnS (wurtzite, P63mc): size of the birefringence 0.02."], "structure": {"cell": {"a": 3.81, "c": 168.164}, "sites": [["Zn", "3a", 0, 0, 0], ["Zn", "3a", 0, 0, 0.0371], ["Zn", "3a", 0, 0, 0.0741], ["Zn", "3a", 0, 0, 0.1297], ["Zn", "3a", 0, 0, 0.1852], ["Zn", "3a", 0, 0, 0.2408], ["Zn", "3a", 0, 0, 0.2963], ["Zn", "3a", 0, 0, 0.3519], ["Zn", "3a", 0, 0, 0.426], ["Zn", "3a", 0, 0, 0.4815], ["Zn", "3a", 0, 0, 0.5556], ["Zn", "3a", 0, 0, 0.5926], ["Zn", "3a", 0, 0, 0.6482], ["Zn", "3a", 0, 0, 0.7223], ["Zn", "3a", 0, 0, 0.7778], ["Zn", "3a", 0, 0, 0.8333], ["Zn", "3a", 0, 0, 0.8704], ["Zn", "3a", 0, 0, 0.9445], ["S", "3a", 0, 0, 0.0139], ["S", "3a", 0, 0, 0.0509], ["S", "3a", 0, 0, 0.088], ["S", "3a", 0, 0, 0.1435], ["S", "3a", 0, 0, 0.1991], ["S", "3a", 0, 0, 0.2547], ["S", "3a", 0, 0, 0.3102], ["S", "3a", 0, 0, 0.3658], ["S", "3a", 0, 0, 0.4398], ["S", "3a", 0, 0, 0.4954], ["S", "3a", 0, 0, 0.5694], ["S", "3a", 0, 0, 0.6065], ["S", "3a", 0, 0, 0.662], ["S", "3a", 0, 0, 0.7362], ["S", "3a", 0, 0, 0.7917], ["S", "3a", 0, 0, 0.8472], ["S", "3a", 0, 0, 0.8843], ["S", "3a", 0, 0, 0.9584]], "relaxed_in": "r²SCAN", "starting_structure": "a calculated one from the Materials Project"}, "ground_state": {"method": "r²SCAN", "program": "dft", "energy_above_hull_meV_per_atom": 0, "magnetic_order": "none"}, "notes_on_the_results": {"notes": ["Every transition is moved up by 0.67 eV, which makes the least direct gap 3.39 eV, as in HSE06. That is also its band gap.", "The transition across r²SCAN's least direct gap, at Γ, is allowed: its Kane energy 2|p|²/m is 11.09 eV, as a mean over polarisations. That is summed over the 7 transitions within about 0.03 eV of the lowest.", "The polarisations' onsets lie close together: their spread, from where one reaches 1 per μm to where all do, is 0.02 eV.", "Up to 10 eV, the mean ε₂, smoothed by 0.1 eV, has peaks of 15 at 7.1 eV and 8.9 at 8.8 eV."]}, "run_times": {"this_property": ["HSE06 single point with band energies (36 atoms, 49 k-points, bands at 1 k-point): 3.8 min on 32 vCPUs (Intel Xeon).", "r²SCAN single point with independent-particle optics (36 atoms, 64 k-points, 298 bands, k·p interpolation between the k-points): 1.9 min on 16 vCPUs (Intel Xeon).", "r²SCAN single point with independent-particle optics (36 atoms, 64 k-points, 1 k-point for the optics, 64 empty bands): 44 s on 16 vCPUs (Intel Xeon).", "Together these used 2.7 vCPU-hours."]}}